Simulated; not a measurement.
{"formula": "PrH2", "space_group": "Fm-3m", "property": "relaxed structure and ground state", "method": {"name": "MS2", "program": "VASP 6.6.1", "in_general": "The crystal is relaxed with density functional theory in VASP, a plane-wave PAW code, using MS2, a meta-GGA functional, with spin. DFT starts from a learned potential's guess (PET-MAD or PET-OMat) where that lies near the starting structure, and from the starting structure too where the guess goes far. A few collinear magnetic orders are tried wherever a moment survives, and the relaxation keeps the starting symmetry unless such an order lowers it. All this is at 0 K, for perfectly ordered crystals, without zero-point energy, spin–orbit coupling, a Hubbard U or long-range dispersion forces. VASP gives the energies, forces and stresses, and our own optimiser moves the atoms and the cell, with the stress corrected for the finite cutoff. In our tests, runs on one structure settled in states up to 0.17 eV per atom apart, and volumes were up to 8% too small.", "caveats": ["Holding 4f in the core can leave false steps in formation energy against La and Lu, which keep it in the valence. We haven't measured them in MS2. A frozen 4f shell overstates the lanthanides' contraction. In our r²SCAN tests against measured cells, insulators' volumes were typically 2% too large with Pr or Nd and 1 to 2% too small with Dy to Tm, against 0.5% too large with Y, La or Lu.", "Our PAW files hold the 4f electrons of Pr in the core, as those of a trivalent ion, so its 4f moments and levels are left out unless a method treats that shell by name."]}, "notes": ["Pr is calculated as trivalent, with its 4f electrons held in the core, so their moment and levels are left out.", "Holding 4f in the core can leave false steps in formation energy against La and Lu, which keep it in the valence. We haven't measured them in MS2. A frozen 4f shell overstates the lanthanides' contraction. In our r²SCAN tests against measured cells, insulators' volumes were typically 2% too large with Pr or Nd and 1 to 2% too small with Dy to Tm, against 0.5% too large with Y, La or Lu."], "structure": {"cell": {"a": 5.515}, "sites": [["Pr", "4a", 0, 0, 0], ["H", "8c", 0.25, 0.25, 0.25]], "relaxed_in": "MS2", "starting_structure": "a measured one, of the deuterated compound, from the Crystallography Open Database", "before_relaxation": {"space_group": "Fm-3m", "cell": {"a": 5.491}, "sites": [["Pr", "4a", 0, 0, 0], ["H", "8c", 0.25, 0.25, 0.25]]}}, "values": {"volume_Å3_per_atom": 13.98, "density_g_per_cm3": 5.66, "formation_energy_eV_per_atom": -0.719, "band_gap_eV": 0.0, "magnetic_order_without_4f_moments": "none"}, "measured": ["Measured at an unlisted temperature: a = 5.491 Å (Arons and Cable, Solid State Communications 55, 835, 1985; COD 1537670). That crystal had deuterium in place of hydrogen. The relaxed volume is 1.3% larger."], "notes_on_the_results": {"notes": ["Relaxed PrH₂: space group Fm-3m, 3 atoms in the primitive cell, 13.98 Å³ per atom, 5.66 g/cm³", "Neighbours: Pr has 8 H at 2.39 Å and 12 Pr at 3.90 Å [PrH₈ cube]. H has 4 Pr at 2.39 Å.", "Formation energy: −0.719 eV per atom, from double hcp Pr (space group P6_3/mmc) and H₂ molecules.", "Magnetism: no moments. No lower state came from starting with parallel spins. The first, coarse run had moments, which died in the relaxation. Pr's 4f moment is left out, since its 4f electrons are held in the core.", "Band gap (MS2): none, so it is a metal. The density of states at the Fermi level, averaged over about 0.1 eV, is 0.27 per eV per atom."]}, "run_times": {"this_calculation": ["VASP, MS2 single point, 3 runs (3 atoms, light settings): from 11 s (8×8×8 k-mesh) to 29 s (8×8×8 k-mesh, spin-polarised) on 4 vCPUs (AMD EPYC), summing to 57 s.", "The learned potential PET-OMat, finite-difference Hessian to precondition DFT's relaxation, 3 runs (3 atoms): 10 to 14 s each on 4 vCPUs, summing to 35 s.", "VASP, MS2 relaxation, 3 runs (3 atoms, 3 steps): from 93 s (14×14×14 k-mesh) to 2.7 min (8×8×8 k-mesh, spin-polarised) on 4 vCPUs (AMD EPYC), summing to 5.8 min.", "VASP, MS2 single point with band energies (3 atoms, 1,024 k-points, bands at 108 k-points): 36 s on 4 vCPUs (AMD EPYC).", "Together these used 32 vCPU-minutes."]}}